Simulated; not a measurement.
{"series": "Capture at the levels of N_O–Li_i in monoclinic HfO₂", "what_changes": "the charge", "about": "These values are gathered from the members' own records, and the series may have further members that aren't given here. A pair of members is compared in the methods that have both. The methods disagree on it if two put it in opposite orders, each by more than any stated margin, and it's otherwise too close to tell if one is within that margin. Signs are counted likewise. A percentage is null where the mean size is within the margin. Agreement between methods doesn't show that they're right.", "quantities": [{"quantity": "the level above the valence band, in eV", "methods_and_checks": ["DFT, in supercells of 120 to 224 sites, with the screened hybrid HSE06, r²SCAN with 1/ε∞ of exact exchange (DD-r²SCAN), the middle-range hybrid HISS and plain r²SCAN. Each has its own band edges and its own curves, along the line between the two charges' minima. A small v is a vacancy. HSE06's levels passed their lab check, missing 55 measured ones, mostly in Si, Ge and GaN, by 0.13 eV on average (10% of the gap), while HISS's and r²SCAN's failed it. HSE06's differences within a host missed by 0.14 eV, nearly their own mean size, its only three in oxides were about 0.4 eV too shallow, and no gate oxide or silicon nitride was checked."], "members": [{"member": "(+3/+2)", "note": "It lies on site 2 of O's 2 kinds (3 Hf at a mean 2.08 Å in the crystal). Its own record has further notes.", "HSE06": 1.43, "DD-r²SCAN": 1.91, "HISS": 1.99, "r²SCAN": 0.71}, {"member": "(+2/+1)", "note": "It lies on site 2 of O's 2 kinds (3 Hf at a mean 2.08 Å in the crystal). +1 is never the stable charge. Its own record has further notes.", "HSE06": 1.47, "DD-r²SCAN": 1.66, "HISS": 1.91, "r²SCAN": 0.49}, {"member": "(0/-1)", "note": "It lies on site 1 of O's 2 kinds (4 Hf at a mean 2.20 Å in the crystal). -1 is never the stable charge. Its own record has further notes. It's outside the gap in r²SCAN.", "HSE06": 5.62, "DD-r²SCAN": 6.16, "HISS": 6.41, "r²SCAN": 4.77}, {"member": "(-1/-2)", "note": "It lies on site 1 of O's 2 kinds (4 Hf at a mean 2.20 Å in the crystal). -1 is never the stable charge. Its own record has further notes. It's outside the gap in r²SCAN.", "HSE06": 5.62, "DD-r²SCAN": 6.18, "HISS": 6.41, "r²SCAN": 4.8}], "agreement": {"margin": 0.03, "all methods": {"on_each_member's_sign": {"agree": 4, "disagree": 0}, "on_each_pair's_order": {"agree": 4}}, "DD-r²SCAN against HSE06": {"on_each_member's_sign": {"agree": 4, "disagree": 0}, "on_each_pair's_order": {"agree": 4}, "mean_difference": 0.442, "mean_absolute_difference_as_percent_of_the_mean_size": 12.5, "mean_absolute_difference_in_changes_between_members_as_percent_of_their_mean_size": 7.0}, "HISS against HSE06": {"on_each_member's_sign": {"agree": 4, "disagree": 0}, "on_each_pair's_order": {"agree": 4}, "mean_difference": 0.645, "mean_absolute_difference_as_percent_of_the_mean_size": 18.2, "mean_absolute_difference_in_changes_between_members_as_percent_of_their_mean_size": 7.7}, "r²SCAN against HSE06": {"on_each_member's_sign": {"agree": 4, "disagree": 0}, "on_each_pair's_order": {"agree": 4}, "mean_difference": -0.843, "mean_absolute_difference_as_percent_of_the_mean_size": 23.8, "mean_absolute_difference_in_changes_between_members_as_percent_of_their_mean_size": 4.8}}}, {"quantity": "the mean of the two charges' relaxation energies, in eV", "methods_and_checks": ["DFT, in supercells of 120 to 224 sites, with the screened hybrid HSE06, r²SCAN with 1/ε∞ of exact exchange (DD-r²SCAN), the middle-range hybrid HISS and plain r²SCAN. Each has its own band edges and its own curves, along the line between the two charges' minima. A small v is a vacancy. These missed their lab check: 20 in HSE06, mostly in GaN, were too large by 0.17 eV on average (53% of their mean), as an offset and not a factor, though changes within a host were good to 28%."], "members": [{"member": "(+3/+2)", "note": "It lies on site 2 of O's 2 kinds (3 Hf at a mean 2.08 Å in the crystal). Its own record has further notes. r²SCAN's rests on an extended curve.", "HSE06": 1.36, "DD-r²SCAN": 1.41, "HISS": 1.49, "r²SCAN": 1.22}, {"member": "(+2/+1)", "note": "It lies on site 2 of O's 2 kinds (3 Hf at a mean 2.08 Å in the crystal). +1 is never the stable charge. Its own record has further notes. HSE06's, HISS's and r²SCAN's rest on an extended curve.", "HSE06": 3.28, "DD-r²SCAN": 3.29, "HISS": 3.71, "r²SCAN": 2.82}, {"member": "(0/-1)", "note": "It lies on site 1 of O's 2 kinds (4 Hf at a mean 2.20 Å in the crystal). -1 is never the stable charge. Its own record has further notes. HSE06's, DD-r²SCAN's, HISS's and r²SCAN's rest on an extended curve.", "HSE06": 0.98, "DD-r²SCAN": 1.09, "HISS": 1.11}, {"member": "(-1/-2)", "note": "It lies on site 1 of O's 2 kinds (4 Hf at a mean 2.20 Å in the crystal). -1 is never the stable charge. Its own record has further notes. r²SCAN's rests on an extended curve.", "HSE06": 0.76, "DD-r²SCAN": 0.8, "HISS": 0.86, "r²SCAN": 0.61}]}, {"quantity": "the classical barrier to capturing an electron, in eV, where the level is in the gap and the curves give one under 2.5", "methods_and_checks": ["DFT, in supercells of 120 to 224 sites, with the screened hybrid HSE06, r²SCAN with 1/ε∞ of exact exchange (DD-r²SCAN), the middle-range hybrid HISS and plain r²SCAN. Each has its own band edges and its own curves, along the line between the two charges' minima. A small v is a vacancy. These missed their lab check: half of 16 in HSE06 were 0.12 to 2.3 eV where the measured activation energy is under 0.09, so a high one doesn't show that the real capture is slow."], "members": [{"member": "(+3/+2)", "note": "It lies on site 2 of O's 2 kinds (3 Hf at a mean 2.08 Å in the crystal). Its own record has further notes.", "HSE06": 1.85, "DD-r²SCAN": 2.34, "HISS": 1.98, "r²SCAN": 1.56}, {"member": "(+2/+1)", "note": "It lies on site 2 of O's 2 kinds (3 Hf at a mean 2.08 Å in the crystal). +1 is never the stable charge. Its own record has further notes. HSE06's, DD-r²SCAN's, HISS's and r²SCAN's rest on an extended curve.", "HSE06": 0.0, "DD-r²SCAN": 0.01, "HISS": 0.01, "r²SCAN": 0.0}, {"member": "(0/-1)", "note": "It lies on site 1 of O's 2 kinds (4 Hf at a mean 2.20 Å in the crystal). -1 is never the stable charge. Its own record has further notes. HSE06's, DD-r²SCAN's and HISS's rest on an extended curve.", "DD-r²SCAN": 0.09}, {"member": "(-1/-2)", "note": "It lies on site 1 of O's 2 kinds (4 Hf at a mean 2.20 Å in the crystal). -1 is never the stable charge. Its own record has further notes.", "HSE06": 0.15, "DD-r²SCAN": 0.05, "HISS": 0.14}]}, {"quantity": "the classical barrier to capturing a hole, in eV, where the level is in the gap and the curves give one under 2.5", "methods_and_checks": ["DFT, in supercells of 120 to 224 sites, with the screened hybrid HSE06, r²SCAN with 1/ε∞ of exact exchange (DD-r²SCAN), the middle-range hybrid HISS and plain r²SCAN. Each has its own band edges and its own curves, along the line between the two charges' minima. A small v is a vacancy. These missed their lab check: half of 16 in HSE06 were 0.12 to 2.3 eV where the measured activation energy is under 0.09, so a high one doesn't show that the real capture is slow."], "members": [{"member": "(+3/+2)", "note": "It lies on site 2 of O's 2 kinds (3 Hf at a mean 2.08 Å in the crystal). Its own record has further notes. HSE06's and r²SCAN's rest on an extended curve.", "HSE06": 0.0, "DD-r²SCAN": 0.05, "HISS": 0.05, "r²SCAN": 0.05}, {"member": "(+2/+1)", "note": "It lies on site 2 of O's 2 kinds (3 Hf at a mean 2.08 Å in the crystal). +1 is never the stable charge. Its own record has further notes.", "HSE06": 0.34, "DD-r²SCAN": 0.18, "HISS": 0.21, "r²SCAN": 0.67}, {"member": "(0/-1)", "note": "It lies on site 1 of O's 2 kinds (4 Hf at a mean 2.20 Å in the crystal). -1 is never the stable charge. Its own record has further notes. HSE06's is over 2.5."}, {"member": "(-1/-2)", "note": "It lies on site 1 of O's 2 kinds (4 Hf at a mean 2.20 Å in the crystal). -1 is never the stable charge. Its own record has further notes. HSE06's is over 2.5."}], "agreement": {"margin": 0.03, "all methods": {"on_each_member's_sign": {"disagree": 0}, "on_each_pair's_order": {"disagree": 0}}, "DD-r²SCAN against HSE06": {"on_each_member's_sign": {"disagree": 0}, "on_each_pair's_order": {"disagree": 0}, "mean_difference": -0.055, "mean_absolute_difference_as_percent_of_the_mean_size": 61.8, "mean_absolute_difference_in_changes_between_members_as_percent_of_their_mean_size": 61.8}, "HISS against HSE06": {"on_each_member's_sign": {"disagree": 0}, "on_each_pair's_order": {"disagree": 0}, "mean_difference": -0.04, "mean_absolute_difference_as_percent_of_the_mean_size": 52.9, "mean_absolute_difference_in_changes_between_members_as_percent_of_their_mean_size": 52.9}, "r²SCAN against HSE06": {"on_each_member's_sign": {"disagree": 0}, "on_each_pair's_order": {"disagree": 0}, "mean_absolute_difference_as_percent_of_the_mean_size": 111.8, "mean_absolute_difference_in_changes_between_members_as_percent_of_their_mean_size": 82.4}}}]}